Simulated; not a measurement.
{"material": "amorphous SiO₂/largely crystalline HfO₂ with an oxide layer of 75% Sr and 25% Zr", "family": "dipole layers between amorphous silica and largely crystalline hafnia", "design": {"dopant": "Sr", "codopant": "Zr", "share": 25}, "added_cations_1e14_per_cm2": {"Sr": 5.44, "Zr": 1.81}, "method": "Learned potentials made this structure. NEP89 quenched the two films, and PET-MAD relaxed them, and then, with every mass set to 25 u, melted the middle of the stack at 5000 K, held it at 3200 K for 4.5 ps, cooled it to 1400 K in 9 ps and then to 100 K, and relaxed it. r²SCAN at 500 eV (PAW, Γ point, dipole correction) then relaxed it for up to 12 steps, towards 0.12 eV/Å. Atoms tagged 0 stayed where the potentials put them, and those tagged 2 moved as one body. The undoped stacks' and crystalline oxides' values were calculated beforehand in the DFT code, with the same PAW files. A threshold shift is the vacuum step of a blank, which is the same stack with a layer of HfO₂, less this stack's.", "check_against_measurements": "This method missed its check: for six elements, differences between mean shifts were 0.32 V off, where 0.25 was allowed and predicting no change gives 0.44. That supports a large change's direction, and not its size. The other quantities are unchecked. Measured with Sr alone, in other stacks: the most negative of five caps of unknown dose (Kirsch et al., Applied Physics Letters, 2008), whose shifts were 0.25 to 0.6 V in size (Sivasubramani et al., VLSI Symposium 2007). No measured shift was compared for Zr.", "limits": "There is no silicon channel, gate metal or fixed charge, and the layer was put at the interface by hand. The potentials have no explicit long-range electrostatics. PET-MAD's energies favour large dipoles more than r²SCAN's do, so it probably exaggerates differences between layers. The slab's free faces can set its gap. The melt's height is fixed by an assumed volume for each oxide, which the added thickness mostly repeats.", "note": "This is one small glass. Its step scatters from glass to glass by 0.6 to 1.2 V, depending on the layer, so only the mean of many is a prediction. A state's shares are as the DFT code divides it among the atoms, and another division would give other shares.", "zero_of_the_shifts": "The blank only adds HfO₂ to HfO₂, which should shift nothing, yet its vacuum step lies 0.26 ± 0.05 V from that of the stack with no layer, for an unknown cause. So the zero of these shifts is unsure by about that much, and those from the blank were mostly more negative than the measured ones.", "threshold_shift_of_all_cells_V": {"mean": -1.057, "standard_error": 0.075, "cells": 128, "mean_from_the_stack_with_no_layer": -0.793}, "r2SCAN": {"vacuum_step_hafnia_less_silica_eV": -1.359, "slab_gap_eV": 4.119, "highest_filled_state_shares": {"O": 0.95, "Si": 0.0, "Hf": 0.02, "Sr": 0.02, "Zr": 0.01}, "lowest_empty_state_shares": {"O": 0.47, "Si": 0.02, "Hf": 0.09, "Sr": 0.06, "Zr": 0.36}, "threshold_shift_V": 0.188, "largest_force_left_eV_per_angstrom": 0.057, "dopants": {"Sr": {"effective_coordination_number": 4.82, "oxygen_bond_angstrom": 2.52, "share_of_its_oxygens_on_Si": 0.32, "share_of_its_oxygens_on_Hf": 0.55}, "Zr": {"effective_coordination_number": 4.54, "oxygen_bond_angstrom": 2.038, "share_of_its_oxygens_on_Si": 0.0, "share_of_its_oxygens_on_Hf": 0.7}}, "Si_O_Si_bridges": 48, "oxygens_on_one_Si": 2, "O_O_bonds": 0}, "structure_from_the_learned_potentials": {"cell_angstrom": [10.5, 10.5, 29.0], "elements": "O O O O O Si Si O O O O O O O Si O O Si O O O Si Si Si Si O O Si O O O Si O Si O O O O O O O Si O O O Si O Si O O Si Si O O Si O Si O O Si Si O O O Si O Si O O Si O Si Hf Hf Hf Hf Hf O O O O Hf O O Hf O Hf Hf Hf O O O O Hf O Hf O O O O O O O O O O O O O O O Hf Hf O Hf O Hf O O O Hf O Hf O O O O Hf O Hf O Hf Hf Hf O O O O O O O O O Hf Sr O O O O O Sr Zr O O Zr O O Sr Sr O Sr Sr", "tags": "111011110011111000011110100010110000011011011000010000010010110001100001212121212122212122111222111222212211211212212212111122111111212212212211111111111111111111", "positions_angstrom": [[3.496, 1.072, 12.405], [2.302, 7.701, 10.38], [2.155, 4.773, 10.012], [6.349, 4.383, 5.702], [6.919, 8.983, 9.214], [3.31, 7.49, 11.646], [1.899, 4.874, 11.617], [4.838, 7.491, 11.23], [3.03, 7.819, 6.055], [0.044, 4.913, 8.433], [0.046, 0.253, 9.92], [5.002, 3.22, 12.59], [9.143, 9.631, 11.955], [6.359, 5.45, 11.751], [2.599, 10.296, 11.91], [4.617, 9.996, 6.223], [5.6, 1.878, 5.709], [1.66, 4.864, 8.489], [2.139, 3.711, 7.457], [2.854, 6.079, 12.278], [7.339, 7.955, 11.475], [6.441, 4.026, 12.578], [2.471, 8.935, 9.322], [7.954, 4.515, 5.967], [6.283, 6.832, 10.897], [3.749, 8.804, 8.404], [10.024, 2.492, 7.388], [2.183, 3.877, 5.836], [6.741, 2.725, 9.742], [4.959, 3.397, 7.782], [9.511, 1.74, 11.829], [8.055, 2.134, 10.624], [3.728, 3.622, 5.406], [8.817, 10.15, 6.103], [9.662, 0.844, 5.371], [1.021, 2.878, 5.241], [1.15, 9.013, 8.401], [2.511, 3.411, 12.071], [6.437, 6.484, 9.328], [2.187, 6.271, 7.894], [0.442, 5.181, 12.16], [3.832, 2.538, 11.677], [5.723, 0.973, 8.181], [9.32, 8.533, 9.783], [2.745, 10.214, 10.306], [6.803, 7.678, 8.254], [1.872, 5.429, 5.427], [10.202, 9.527, 8.885], [5.679, 7.827, 7.084], [1.05, 0.022, 12.368], [5.149, 3.364, 6.154], [10.038, 2.383, 5.76], [9.385, 9.998, 7.604], [8.171, 4.303, 7.582], [5.798, 0.552, 6.599], [4.211, 2.354, 10.125], [9.48, 3.697, 8.33], [8.848, 3.365, 5.22], [7.737, 0.473, 10.476], [4.233, 8.568, 6.889], [7.978, 9.259, 10.53], [9.166, 3.031, 9.763], [7.244, 10.468, 6.219], [8.555, 5.945, 5.45], [9.135, 7.288, 6.169], [3.005, 8.836, 12.566], [5.413, 2.361, 8.962], [8.223, 7.359, 7.528], [0.26, 7.228, 6.347], [1.817, 6.752, 6.382], [8.934, 8.699, 5.368], [10.165, 0.327, 11.498], [1.027, 1.268, 23.343], [5.074, 4.795, 19.525], [3.622, 3.019, 22.259], [0.132, 8.186, 19.547], [8.87, 6.519, 22.235], [3.87, 3.015, 20.076], [2.505, 4.767, 21.963], [6.834, 1.386, 18.048], [7.75, 4.77, 21.951], [2.726, 2.874, 18.215], [4.992, 3.023, 23.732], [7.434, 10.013, 23.769], [6.286, 1.267, 23.355], [9.38, 1.595, 18.01], [3.622, 6.52, 22.256], [7.848, 3.055, 18.626], [8.868, 10.018, 22.234], [2.179, 3.016, 23.78], [9.152, 2.944, 20.187], [3.99, 6.496, 20.158], [6.373, 6.769, 19.292], [6.287, 4.768, 23.352], [10.237, 3.018, 23.71], [1.031, 4.766, 23.345], [4.118, 8.477, 17.969], [4.055, 1.34, 18.052], [9.623, 10.111, 16.36], [5.032, 1.275, 21.773], [5.032, 8.269, 21.772], [7.436, 6.519, 23.766], [2.177, 6.519, 23.772], [3.88, 10.064, 20.077], [7.751, 8.268, 21.948], [10.279, 1.272, 21.754], [9.129, 6.447, 20.109], [1.17, 3.164, 19.485], [10.28, 8.272, 21.755], [3.748, 4.599, 17.973], [1.414, 1.075, 18.15], [6.288, 8.266, 23.35], [8.036, 6.264, 18.28], [7.435, 3.02, 23.768], [1.031, 8.27, 23.343], [1.108, 6.407, 19.299], [3.62, 10.022, 22.255], [4.991, 10.022, 23.727], [6.89, 9.186, 16.804], [2.176, 10.019, 23.776], [2.619, 9.926, 18.28], [0.782, 7.212, 15.227], [5.334, 1.232, 19.62], [6.419, 9.869, 19.52], [10.238, 6.52, 23.71], [4.991, 6.52, 23.732], [9.049, 8.201, 18.225], [5.112, 8.241, 19.695], [8.405, 6.516, 16.365], [9.762, 8.033, 16.094], [4.709, 7.491, 15.289], [0.05, 4.821, 19.733], [8.868, 3.019, 22.235], [0.083, 1.189, 19.719], [2.504, 1.271, 21.96], [10.279, 4.767, 21.758], [6.365, 3.015, 19.976], [2.506, 8.272, 21.962], [5.03, 4.773, 21.772], [1.184, 9.908, 19.948], [10.235, 10.024, 23.709], [7.75, 1.268, 21.957], [9.124, 10.201, 19.962], [7.976, 10.157, 18.143], [2.66, 6.718, 16.763], [9.29, 4.604, 18.188], [9.567, 2.021, 14.979], [8.822, 8.278, 14.377], [5.602, 0.103, 14.724], [7.01, 4.408, 14.008], [3.9, 1.705, 15.057], [4.959, 9.247, 16.03], [1.893, 2.703, 16.294], [6.691, 4.64, 18.085], [0.168, 1.403, 16.395], [7.535, 2.98, 11.991], [1.202, 8.548, 17.783], [8.014, 0.07, 14.326], [9.475, 3.674, 13.362], [3.078, 10.18, 16.233], [6.865, 6.749, 14.548], [0.119, 7.646, 12.893]]}, "structure_after_r2SCAN": {"cell_angstrom": [10.5, 10.5, 29.0], "elements": "O O O O O Si Si O O O O O O O Si O O Si O O O Si Si Si Si O O Si O O O Si O Si O O O O O O O Si O O O Si O Si O O Si Si O O Si O Si O O Si Si O O O Si O Si O O Si O Si Hf Hf Hf Hf Hf O O O O Hf O O Hf O Hf Hf Hf O O O O Hf O Hf O O O O O O O O O O O O O O O Hf Hf O Hf O Hf O O O Hf O Hf O O O O Hf O Hf O Hf Hf Hf O O O O O O O O O Hf Sr O O O O O Sr Zr O O Zr O O Sr Sr O Sr Sr", "tags": "111011110011111000011110100010110000011011011000010000010010110001100001212121212122212122111222111222212211211212212212111122111111212212212211111111111111111111", "positions_angstrom": [[3.539, 1.037, 12.388], [2.291, 7.689, 10.373], [2.176, 4.751, 9.999], [6.349, 4.383, 5.702], [6.932, 8.989, 9.2], [3.303, 7.458, 11.64], [1.891, 4.813, 11.598], [4.824, 7.434, 11.215], [3.03, 7.819, 6.055], [0.044, 4.913, 8.433], [0.05, 0.249, 9.915], [5.029, 3.189, 12.55], [9.167, 9.623, 11.943], [6.413, 5.459, 11.791], [2.612, 10.277, 11.902], [4.617, 9.996, 6.223], [5.6, 1.878, 5.709], [1.66, 4.864, 8.489], [2.139, 3.711, 7.457], [2.799, 6.057, 12.261], [7.324, 7.976, 11.467], [6.464, 3.999, 12.573], [2.469, 8.927, 9.32], [7.954, 4.515, 5.967], [6.291, 6.825, 10.905], [3.749, 8.804, 8.404], [10.024, 2.492, 7.388], [2.183, 3.877, 5.836], [6.739, 2.714, 9.758], [4.959, 3.397, 7.782], [9.528, 1.739, 11.818], [8.078, 2.127, 10.628], [3.728, 3.622, 5.406], [8.817, 10.15, 6.103], [9.662, 0.844, 5.371], [1.021, 2.878, 5.241], [1.15, 9.013, 8.401], [2.53, 3.372, 12.056], [6.449, 6.484, 9.333], [2.187, 6.271, 7.894], [0.416, 5.072, 12.108], [3.849, 2.508, 11.655], [5.723, 0.973, 8.181], [9.329, 8.524, 9.783], [2.738, 10.203, 10.299], [6.803, 7.678, 8.254], [1.872, 5.429, 5.427], [10.202, 9.527, 8.885], [5.679, 7.827, 7.084], [1.07, 0.037, 12.359], [5.149, 3.364, 6.154], [10.038, 2.383, 5.76], [9.385, 9.998, 7.604], [8.171, 4.303, 7.582], [5.798, 0.552, 6.599], [4.204, 2.334, 10.1], [9.48, 3.697, 8.33], [8.848, 3.365, 5.22], [7.74, 0.467, 10.477], [4.233, 8.568, 6.889], [7.983, 9.263, 10.526], [9.171, 3.018, 9.749], [7.244, 10.468, 6.219], [8.555, 5.945, 5.45], [9.135, 7.288, 6.169], [3.007, 8.813, 12.548], [5.42, 2.36, 8.961], [8.223, 7.359, 7.528], [0.26, 7.228, 6.347], [1.817, 6.752, 6.382], [8.934, 8.699, 5.368], [10.179, 0.328, 11.494], [1.23, 0.934, 23.165], [5.267, 4.474, 19.334], [3.824, 2.685, 22.08], [0.287, 7.873, 19.367], [9.072, 6.185, 22.056], [4.061, 2.684, 19.899], [2.708, 4.433, 21.784], [7.011, 1.06, 17.879], [7.953, 4.436, 21.772], [2.903, 2.56, 18.081], [5.195, 2.689, 23.553], [7.637, 9.679, 23.59], [6.489, 0.933, 23.176], [9.554, 1.257, 17.848], [3.825, 6.186, 22.077], [8.031, 2.724, 18.447], [9.07, 9.684, 22.056], [2.381, 2.682, 23.601], [9.332, 2.615, 20.007], [4.185, 6.162, 19.972], [6.54, 6.478, 19.039], [6.489, 4.434, 23.173], [10.439, 2.684, 23.532], [1.234, 4.432, 23.167], [4.277, 8.189, 17.769], [4.243, 1.03, 17.873], [9.855, 9.818, 16.171], [5.234, 0.941, 21.594], [5.235, 7.935, 21.593], [7.638, 6.185, 23.588], [2.38, 6.185, 23.593], [4.062, 9.741, 19.899], [7.954, 7.934, 21.769], [10.481, 0.938, 21.575], [9.297, 6.121, 19.92], [1.348, 2.855, 19.345], [10.482, 7.938, 21.577], [3.948, 4.266, 17.789], [1.596, 0.784, 18.002], [6.491, 7.932, 23.172], [8.222, 5.93, 18.077], [7.637, 2.686, 23.59], [1.233, 7.936, 23.164], [1.274, 6.091, 19.131], [3.822, 9.688, 22.076], [5.193, 9.688, 23.548], [7.059, 8.944, 16.531], [2.379, 9.685, 23.597], [2.764, 9.609, 18.116], [0.947, 6.932, 15.009], [5.516, 0.907, 19.435], [6.593, 9.522, 19.308], [10.44, 6.186, 23.531], [5.194, 6.186, 23.553], [9.206, 7.889, 18.032], [5.266, 7.91, 19.506], [8.611, 6.206, 16.17], [9.958, 7.745, 15.916], [4.776, 7.328, 15.067], [0.223, 4.505, 19.552], [9.071, 2.685, 22.057], [0.247, 0.872, 19.545], [2.706, 0.937, 21.782], [10.482, 4.433, 21.579], [6.551, 2.688, 19.796], [2.709, 7.938, 21.783], [5.232, 4.439, 21.594], [1.36, 9.581, 19.771], [10.438, 9.69, 23.53], [7.953, 0.934, 21.778], [9.31, 9.856, 19.785], [8.137, 9.818, 17.962], [2.838, 6.427, 16.53], [9.473, 4.27, 17.996], [9.664, 1.814, 14.932], [8.988, 8.043, 14.23], [5.693, -0.073, 14.579], [6.998, 4.308, 14.032], [4.077, 1.574, 14.956], [5.047, 9.056, 15.852], [2.054, 2.446, 16.162], [6.873, 4.316, 17.913], [0.362, 1.111, 16.225], [7.576, 2.993, 11.979], [1.36, 8.223, 17.602], [8.116, -0.16, 14.276], [9.487, 3.618, 13.465], [3.175, 9.946, 16.07], [6.986, 6.655, 14.446], [0.186, 7.521, 12.679]]}, "run_times": ["melt and quench of 2 cells with the learned potential PET-MAD, 64 runs (162 atoms): 3,407 to 6,170 s each on 4 vCPUs (AMD EPYC).", "r²SCAN relaxation, 128 runs (162 atoms): 111 to 1,262 s each on 16 vCPUs (AMD EPYC, Intel Xeon).", "HSE06 single point, 4 runs (162 atoms): 439 to 702 s each on 16 vCPUs (AMD EPYC)."]}